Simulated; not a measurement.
{"material": "MgGa₂ on Si(111)", "family": "metallic compounds on silicon and germanium", "design": {"semiconductor": "Si", "face": "(111)", "contact": "MgGa2"}, "name": "MgGa₂ on Si(111)", "semiconductor": "Si", "semiconductor_face": "(111)", "contact": "MgGa2", "contact_structure": "relaxed from COD 1523559", "contact_space_group": "P6_3/mmc", "spin": "none, so any magnetic order is left out", "terminating_element": null, "segregated_element": null, "method": "Periodic cells of alternating semiconductor and contact, each with two interfaces and its own orientation of the contact, which takes the strain. The learned potential PET-MAD chose each cell's endings and arrangement. Our DFT code then relaxed all but the semiconductor's middle in r²SCAN (PAW, 480 eV). A barrier joins r²SCAN's Fermi level to the bulk's HSE06 band edges through the electrostatic potential in that middle, with spin–orbit coupling in the valence edge. It and the interface energy are means of the cell's two interfaces. The interface energy is against the bulk semiconductor and the strained contact, whose strain energy is the learned potential's, at the chemical potentials given, which are in the middle of any range that is left free, and against the pure element for any added atoms. That with no reservoir has each cell at the potentials that favour it least, of those that the two crystals allow. A relaxation has settled once its forces are under 0.12 eV/Å and the next step promises under 0.03 eV, or once they are under 0.35 eV/Å and two steps have gained under 0.03 eV.", "check_against_measurements": {"summary": "This method failed its comparison with measurements on such contacts. Against published barriers of 12 compound contacts on Si and Ge, half of them sputtered nitrides and most with one reading, it was 0.30 eV off (root mean square). The difference between two contacts was 0.36 eV off, which is worse than the 0.26 eV of predicting none, and had the right sign in only 7 of 18 pairs that differ by 0.2 eV or more. Three of the nitrides, including the worst miss, had an amorphous layer at the interface, which the calculation lacks, but it fails without them too. SiGe and interface energies are unchecked. So these values are this method's, and aren't known to be a real contact's.", "properties": {}}, "notes": ["with one cell, the barrier is that of the arrangement found, and another search could give a different one", "every interface is clean and at 0 K; the search lets the outer 3 to 4 Å of each crystal mix, which for a reactive metal can take up most or all of the contact, as that may be only 11 Å thick", "the search is short and can miss the lowest arrangement, and the barriers have no image lowering or band bending", "the k-mesh is shifted to leave out the zone's centre, so states at a band's very edge aren't sampled; a negative barrier means that the Fermi level lies in the band, and its size is rough", "VASP supplied the band edges' small steps from the k-mesh to the true extrema, and the spin–orbit shift"], "electron_barrier_eV": 0.54, "hole_barrier_eV": 0.58, "hse06_band_gap_eV": 1.12, "interface_energy_J_per_m2": 0.62, "interface_energy_with_no_reservoir_J_per_m2": 0.66, "values_are": "means over the cells", "cells_without_a_result": 0, "barrier_standard_error_eV": 0.14, "barrier_standard_error_is": "from the 0.14 eV by which such a contact's cells usually scatter", "chemical_potentials_against_the_elements_eV": {"Si": 0.0, "Mg": -0.22, "Ga": -0.11}, "cells": [{"contact_face": "(0001)", "contact_strains_percent": [3.8, 3.8], "area_angstrom2": 51.3, "formula": "Ga22Mg12Si64", "electron_barrier_eV": 0.54, "hole_barrier_eV": 0.58, "interface_energy_J_per_m2": 0.62, "rough_electron_barriers_at_the_semiconductors_upper_and_lower_faces_from_the_field_in_its_middle_eV": [0.44, 0.65], "k_mesh": [4, 4, 1], "largest_force_eV_per_angstrom": 0.103, "relaxation_settled": true, "thickest_mixed_layer_angstrom": 0.0, "contact_atoms": 34, "contact_atoms_over_3.6_angstrom_from_the_semiconductors": 24, "structure_from_the_learned_potential": {"lattice_angstrom": [[7.693, 0.0, 0.0], [-3.846, 6.662, 0.0], [0.965, -1.056, 38.73]], "species": ["Ga", "Ga", "Ga", "Mg", "Mg", "Ga", "Ga", "Mg", "Si", "Si", "Si", "Si", "Si", "Si", "Si", "Si", "Si", "Si", "Si", "Si", "Si", "Si", "Si", "Si", "Si", "Si", "Si", "Si", "Si", "Si", "Si", "Si", "Si", "Si", "Si", "Si", "Si", "Si", "Si", "Si", "Si", "Si", "Si", "Si", "Si", "Si", "Si", "Si", "Si", "Si", "Si", "Si", "Si", "Si", "Si", "Si", "Si", "Si", "Si", "Si", "Si", "Si", "Si", "Si", "Si", "Si", "Si", "Si", "Si", "Si", "Si", "Si", "Mg", "Mg", "Ga", "Ga", "Mg", "Ga", "Ga", "Ga", "Ga", "Ga", "Mg", "Mg", "Mg", "Ga", "Ga", "Ga", "Ga", "Ga", "Ga", "Ga", "Mg", "Mg", "Mg", "Ga", "Ga", "Ga"], "cartesian_positions_angstrom": [[1.545, 6.654, -16.482], [-2.224, 4.544, -16.302], [1.588, 2.4, -15.503], [1.35, 5.16, -14.072], [4.485, 2.726, -14.205], [-1.483, 5.011, -13.774], [-0.288, 2.778, -13.7], [1.993, 1.115, -13.062], [1.949, 5.556, -11.548], [3.863, 2.234, -11.497], [-1.899, 5.536, -11.386], [0.012, 2.24, -11.342], [3.831, 6.643, -10.637], [5.755, 3.319, -10.577], [1.965, 3.38, -10.605], [0.062, 6.666, -10.626], [-3.836, 6.663, -8.262], [1.934, 3.333, -8.247], [5.765, 3.33, -8.223], [0.007, 6.668, -8.261], [5.777, 1.104, -7.462], [3.847, 4.448, -7.455], [0.007, 4.446, -7.468], [1.932, 1.111, -7.466], [1.923, 1.11, -5.104], [0.0, 4.442, -5.104], [5.77, 1.11, -5.104], [3.846, 4.442, -5.104], [3.846, 2.221, -4.318], [1.923, 5.552, -4.318], [0.0, 2.221, -4.318], [-1.923, 5.552, -4.318], [3.846, 2.221, -1.963], [1.923, 5.552, -1.963], [0.0, 2.221, -1.963], [-1.923, 5.552, -1.963], [-1.923, 3.331, -1.178], [-3.846, 6.662, -1.178], [1.923, 3.331, -1.178], [0.0, 6.662, -1.178], [-1.923, 3.331, 1.178], [-3.846, 6.662, 1.178], [1.923, 3.331, 1.178], [0.0, 6.662, 1.178], [0.0, 4.442, 1.963], [1.923, 1.11, 1.963], [3.846, 4.442, 1.963], [5.77, 1.11, 1.963], [0.0, 4.442, 4.318], [1.923, 1.11, 4.318], [3.846, 4.442, 4.318], [5.77, 1.11, 4.318], [1.923, 5.552, 5.104], [3.846, 2.221, 5.104], [-1.923, 5.552, 5.104], [0.0, 2.221, 5.104], [3.838, 2.221, 7.461], [0.001, 2.208, 7.458], [-1.941, 5.563, 7.463], [1.923, 5.538, 7.47], [-1.918, 3.334, 8.212], [3.841, -0.004, 8.224], [1.914, 3.314, 8.261], [3.83, 6.663, 8.279], [-1.919, 3.329, 10.566], [3.826, 0.025, 10.576], [1.919, 3.277, 10.623], [3.836, 6.667, 10.657], [3.838, 4.423, 11.386], [0.021, 4.461, 11.442], [5.75, 1.122, 11.491], [1.913, 1.075, 11.54], [5.876, 3.073, 13.385], [3.982, 0.313, 13.441], [0.786, 4.174, 13.816], [3.304, 4.404, 13.746], [0.989, 1.305, 14.081], [3.309, 6.025, 15.68], [3.169, 1.337, 16.0], [-0.516, 3.439, 15.985], [4.568, 3.523, 15.814], [0.728, 5.806, 15.986], [-2.694, 5.299, 17.942], [5.489, 1.391, 17.667], [2.186, 3.769, 17.383], [0.696, 1.317, 16.877], [2.472, 5.579, 19.654], [2.594, 1.103, 18.872], [-1.178, 3.46, 19.714], [3.898, 3.281, 19.689], [0.063, 5.498, 18.648], [-0.004, 1.111, 19.416], [-2.223, 5.989, 21.211], [4.716, 0.908, 21.056], [1.349, 3.022, 21.061], [3.894, 3.408, 22.364], [0.086, 5.726, 23.193], [-0.111, 1.105, 22.689]]}, "structure_relaxed_in_r2scan": {"lattice_angstrom": [[7.693, 0.0, 0.0], [-3.846, 6.662, 0.0], [0.84, -0.982, 38.704]], "species": ["Ga", "Ga", "Ga", "Mg", "Mg", "Ga", "Ga", "Mg", "Si", "Si", "Si", "Si", "Si", "Si", "Si", "Si", "Si", "Si", "Si", "Si", "Si", "Si", "Si", "Si", "Si", "Si", "Si", "Si", "Si", "Si", "Si", "Si", "Si", "Si", "Si", "Si", "Si", "Si", "Si", "Si", "Si", "Si", "Si", "Si", "Si", "Si", "Si", "Si", "Si", "Si", "Si", "Si", "Si", "Si", "Si", "Si", "Si", "Si", "Si", "Si", "Si", "Si", "Si", "Si", "Si", "Si", "Si", "Si", "Si", "Si", "Si", "Si", "Mg", "Mg", "Ga", "Ga", "Mg", "Ga", "Ga", "Ga", "Ga", "Ga", "Mg", "Mg", "Mg", "Ga", "Ga", "Ga", "Ga", "Ga", "Ga", "Ga", "Mg", "Mg", "Mg", "Ga", "Ga", "Ga"], "cartesian_positions_angstrom": [[1.552, 6.619, -16.461], [-2.19, 4.536, -16.352], [1.572, 2.411, -15.512], [1.377, 5.106, -14.058], [4.47, 2.675, -14.221], [-1.446, 5.039, -13.759], [-0.316, 2.804, -13.718], [1.957, 1.119, -13.068], [1.954, 5.556, -11.535], [3.854, 2.234, -11.494], [-1.9, 5.539, -11.363], [0.004, 2.249, -11.353], [3.827, 6.653, -10.634], [5.743, 3.32, -10.579], [1.956, 3.377, -10.602], [0.062, 6.668, -10.625], [-3.836, 6.667, -8.264], [1.929, 3.333, -8.248], [5.757, 3.328, -8.226], [0.009, 6.663, -8.263], [5.774, 1.103, -7.461], [3.838, 4.452, -7.457], [0.0, 4.443, -7.468], [1.931, 1.112, -7.467], [1.923, 1.11, -5.104], [0.0, 4.442, -5.104], [5.77, 1.11, -5.104], [3.846, 4.442, -5.104], [3.846, 2.221, -4.318], [1.923, 5.552, -4.318], [0.0, 2.221, -4.318], [-1.923, 5.552, -4.318], [3.846, 2.221, -1.963], [1.923, 5.552, -1.963], [0.0, 2.221, -1.963], [-1.923, 5.552, -1.963], [-1.923, 3.331, -1.178], [-3.846, 6.662, -1.178], [1.923, 3.331, -1.178], [0.0, 6.662, -1.178], [-1.923, 3.331, 1.178], [-3.846, 6.662, 1.178], [1.923, 3.331, 1.178], [0.0, 6.662, 1.178], [0.0, 4.442, 1.963], [1.923, 1.11, 1.963], [3.846, 4.442, 1.963], [5.77, 1.11, 1.963], [0.0, 4.442, 4.318], [1.923, 1.11, 4.318], [3.846, 4.442, 4.318], [5.77, 1.11, 4.318], [1.923, 5.552, 5.104], [3.846, 2.221, 5.104], [-1.923, 5.552, 5.104], [0.0, 2.221, 5.104], [3.85, 2.227, 7.461], [0.012, 2.209, 7.458], [-1.932, 5.564, 7.466], [1.938, 5.54, 7.471], [-1.906, 3.336, 8.219], [3.855, -0.0, 8.216], [1.921, 3.318, 8.271], [3.841, 6.668, 8.297], [-1.893, 3.328, 10.571], [3.866, 0.023, 10.563], [1.941, 3.292, 10.634], [3.87, 6.666, 10.676], [3.867, 4.426, 11.402], [0.034, 4.474, 11.448], [5.78, 1.123, 11.496], [1.962, 1.08, 11.516], [5.881, 3.096, 13.404], [3.991, 0.288, 13.424], [0.794, 4.114, 13.845], [3.32, 4.408, 13.768], [0.992, 1.276, 14.058], [3.377, 6.007, 15.695], [3.245, 1.362, 15.99], [-0.488, 3.528, 16.088], [4.619, 3.506, 15.854], [0.815, 5.827, 15.926], [-2.745, 5.327, 18.022], [5.449, 1.344, 17.75], [2.21, 3.734, 17.376], [0.725, 1.357, 16.838], [2.413, 5.562, 19.632], [2.59, 1.071, 18.874], [-1.228, 3.397, 19.649], [3.837, 3.264, 19.711], [0.04, 5.369, 18.49], [-0.009, 1.073, 19.425], [-2.325, 6.035, 21.197], [4.687, 0.969, 21.066], [1.258, 3.053, 21.026], [3.802, 3.427, 22.398], [-0.063, 5.765, 23.153], [-0.209, 1.178, 22.6]]}}], "run_times": ["structure search with the learned potential PET-MAD (98 atoms): 486 s on 16 vCPUs (Intel Xeon).", "r²SCAN relaxation in our DFT code (98 atoms): 55 s on 16 vCPUs (AMD EPYC).", "r²SCAN single point in our DFT code (98 atoms): 144 s on 16 vCPUs (AMD EPYC)."]}